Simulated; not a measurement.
{"formula": "Hg2PBrCl", "space_group": "C2/m", "property": "doping limits", "method": {"name": "r²SCAN+rVV10 supercells of the charged native defects, at one k-point, corrected for their size, and set against HSE06's band edges", "program": "VASP 6.6.1, with our DFT code for the band edges and the permittivity, and pydefect 0.10.1 for the correction", "known_error": "Where two crystals' limits differed by 0.75 eV or more, the one with the lower value had reached the higher measured carrier density in 26 of 26 p-type pairs, mostly against three oxides, and 36 of 47 n-type ones, and in wide gaps the limits can be too hopeful by 0.7 eV or more."}, "notes": ["The remaining notes are on the crystal's structure and ground state.", "The gap in r²SCAN+rVV10 is typically 20 to 30% too narrow, by our tests."], "values": {"host_band_gap_eV": 2.13, "p_type_limit_above_valence_band_eV": 1.01, "n_type_limit_below_conduction_band_eV": 0.36, "growth_for_these_limits": "the best for each doping"}, "structure": {"cell": {"a": 8.857, "b": 8.064, "c": 7.735, "beta": 117.53}, "sites": [["Hg", "4e", 0.25, 0.25, 0], ["Hg", "4i", 0.2227, 0, 0.4266], ["P", "4i", 0.139, 0, 0.081], ["Br", "4h", 0, 0.2293, 0.5], ["Cl", "4i", 0.391, 0, 0.7826]], "relaxed_in": "r²SCAN+rVV10", "starting_structure": "a calculated one, made by putting other elements into a structure from the Materials Project or the Crystallography Open Database and relaxing it with the learned potential PET-OMat"}, "ground_state": {"method": "r²SCAN+rVV10", "program": "our DFT code", "energy_above_hull_meV_per_atom": 0, "magnetic_order": "none"}, "notes_on_the_results": {"notes": ["The limits are from vacancies of Hg, P, Br and Cl; the vacancy of a whole P₂ group; interstitial Hg, P, Br and Cl; the antisites Hg on P, Hg on Br, Hg on Cl, P on Hg, P on Br, P on Cl, Br on Hg, Br on P, Br on Cl, Cl on Hg, Cl on P and Cl on Br. Net charges are in brackets, with any spin. The elements' usual charges are no guide here, so each is taken with its electrons paired at growing charges of both signs, up to one that is too great for it, and beyond 4 only as far as its ions' full charges lead. Unpaired electrons are tried where one of those states has a level for them. A listed state needn't be the defect's stable one anywhere in the gap, and at a high charge may include carriers that the host traps beside it. A defect that rebuilds its bonds in a way that wasn't calculated may cost less, which would make a limit too hopeful. No group was calculated as an interstitial. The supercell has 50 atoms, and its images lie 11.2 Å apart. There, at one mean-value k-point, away from Γ, VASP relaxed 259 defect structures with PBEsol, and then, with r²SCAN+rVV10, each defect's best at each charge that it held. A relaxation stops, often at its first step in the second functional, once it is predicted to gain under 4 meV more in the first or 8 meV in the second, and that gain is counted. One that runs out of steps may have up to 50 meV left. The size correction (after Kumagai and Oba) uses a static permittivity of 17 to 27 by axis.", "A limit is the Fermi level at which the first of these native defects costs nothing, and says nothing of whether a dopant dissolves or is shallow. The growth may be as rich in Br and Cl as the element is at 0 K, and isn't limited by the hot gas.", "Aligned by the mean electrostatic potential, HSE06's valence-band top lies 0.33 eV below r²SCAN+rVV10's, and its conduction-band bottom 0.25 eV above r²SCAN+rVV10's, whose gap is 1.55 eV with the supercell's settings. These values leave out spin–orbit coupling, which narrows the ground state's gap by 0.04 eV. The chemical potentials are bounded by the crystal's competing phases, calculated in our DFT code with r²SCAN+rVV10 at 0 K. Any lower form of its own formula is ignored.", "p-type limit: 1.01 eV, counted from the valence-band top into the gap. With the Fermi level there, the Cl vacancy (+) costs nothing. This is in the growth that favours p-type doping most, with chemical potentials, counted from the elements at 0 K, of −0.41 eV for Hg, 0.00 eV for P, −0.61 eV for Br and −1.15 eV for Cl, in equilibrium with elemental P, solid HgBr₂ from the Materials Project and solid Hg₂PCl₂ from the Materials Project.", "In that growth, with the Fermi level at the valence-band top, the formation energies, in the order in which the donors would pin it, are −1.01 eV for the Cl vacancy (+), −0.97 eV for the Br vacancy (+), −1.52 eV for Hg on Br (3+), −1.47 eV for Hg on Cl (3+), −0.41 eV for Hg on Br (+), −0.60 eV for P on Br (2+), −1.17 eV for P on Cl (4+), −0.58 eV for Hg on Br (2+, spin 1/2), −0.82 eV for interstitial P (3+), −0.51 eV for Hg on Cl (2+, spin 1/2), −0.71 eV for P on Cl (3+, spin 1/2), −0.44 eV for P on Hg (2+, spin 1/2), −0.67 eV for P on Hg (3+), −0.76 eV for P on Br (4+), −0.57 eV for P on Br (3+, spin 1/2), −0.32 eV for P on Cl (2+), −0.14 eV for Hg on Cl (+), −0.15 eV for interstitial Hg (2+), 0.00 eV for P on Hg (+), 0.59 eV for Hg on P (3+), 0.62 eV for interstitial P (2+, spin 1/2), 0.83 eV for Br on P (2+), 0.46 eV for interstitial Cl (+), 1.81 eV for interstitial Br (3+), 0.73 eV for interstitial Br (+), 1.71 eV for Hg on P (2+, spin 1/2), 0.93 eV for interstitial P (+), 1.94 eV for interstitial Br (2+, spin 1/2), 1.09 eV for interstitial Hg (+, spin 1/2), 1.43 eV for the P vacancy (+), 1.69 eV for Br on P (+, spin 1/2), 1.74 eV for Hg on P (+) and 1.99 eV for Cl on Hg (+). Where a defect costs more at a greater charge, by these energies it never takes that charge with the Fermi level in the gap. For the P₂ vacancy (2+), the P₂ vacancy (4+), a lower form of Hg on P (3+), a lower form of P on Br (4+), a lower form of Br on P (2+) and Cl on P (2+) there is only a rough estimate from PBEsol, by which each would pin the Fermi level later. Around the Cl vacancy (+), one Br atom nearby moves 1.7 Å towards the site, and then has 3 Hg at 2.67 to 3.08 Å.", "n-type limit: 0.36 eV, counted from the conduction-band bottom into the gap. With the Fermi level there, the Hg vacancy (2−) costs nothing. This is in the growth that favours n-type doping most, with chemical potentials, counted from the elements at 0 K, of −0.31 eV for Hg, −0.07 eV for P, −0.67 eV for Br and −1.22 eV for Cl, in equilibrium with solid Hg₇P₄Br₆ from the Materials Project, solid Hg₂PCl₂ from the Materials Project and solid HgBr from the Materials Project.", "In that growth, with the Fermi level at the conduction-band bottom, the formation energies, in the order in which the acceptors would pin it, are −0.71 eV for the Hg vacancy (2−), 0.05 eV for Cl on Hg (−), 0.05 eV for the Cl vacancy (−), 0.29 eV for the Cl vacancy (3−), 0.48 eV for the Br vacancy (3−), 0.16 eV for Br on Hg (−), 0.59 eV for the P vacancy (3−), 0.67 eV for Cl on Hg (3−), 0.91 eV for the P vacancy (4−, spin 1/2), 0.54 eV for P on Br (2−), 0.56 eV for the Cl vacancy (2−, spin 1/2), 0.58 eV for the Br vacancy (2−, spin 1/2), 0.67 eV for P on Cl (2−), 1.41 eV for P on Br (4−), 0.36 eV for the Br vacancy (−), 1.36 eV for P on Hg (3−), 1.36 eV for P on Br (3−, spin 1/2), 1.41 eV for Hg on P (3−), 0.99 eV for the P vacancy (2−, spin 1/2), 2.11 eV for P on Cl (4−), 1.08 eV for Cl on Br (2−), 2.19 eV for Br on P (4−), 1.70 eV for Hg on Br (3−), 1.73 eV for Hg on Cl (3−), 2.09 eV for interstitial Br (3−), 2.13 eV for Br on P (3−, spin 1/2), 1.44 eV for P on Hg (2−, spin 1/2), 2.29 eV for interstitial Cl (3−), 1.63 eV for Hg on Cl (2−, spin 1/2), 2.46 eV for interstitial P (3−), 1.64 eV for Hg on P (2−, spin 1/2), 1.69 eV for interstitial Cl (2−, spin 1/2), 1.78 eV for Hg on Br (2−, spin 1/2), 2.01 eV for interstitial Br (2−, spin 1/2), 1.01 eV for interstitial Cl (−), 2.27 eV for Br on P (2−), 1.20 eV for the Hg vacancy (−, spin 1/2), 1.24 eV for the P vacancy (−), 1.36 eV for interstitial Br (−), 2.75 eV for interstitial Hg (2−), 1.41 eV for Hg on Br (−), 1.41 eV for P on Cl (−, spin 1/2), 1.45 eV for Hg on Cl (−), 1.51 eV for P on Br (−, spin 1/2), 1.61 eV for interstitial P (−), 1.66 eV for P on Hg (−), 2.24 eV for interstitial Hg (−, spin 1/2) and 2.49 eV for Br on P (−, spin 1/2). Where a defect costs more at a greater charge, by these energies it never takes that charge with the Fermi level in the gap. For the P₂ vacancy (2−), the P₂ vacancy (4−), interstitial Hg (4−), Hg on P (−), Br on Hg (3−), a lower form of Br on P (2−), a lower form of Br on P (4−), Cl on P (2−) and Cl on P (4−) there is only a rough estimate from PBEsol, by which each would pin the Fermi level later. Around the Hg vacancy (2−), its 2 nearest P (at first 2.45 Å away) move about 0.3 Å inwards.", "The Hg vacancy (2+), the Hg vacancy (+), the P vacancy (3+), the P vacancy (2+), the Br vacancy (3+), the Br vacancy (2+), the Cl vacancy (3+), the Cl vacancy (2+), the P₂ vacancy (6+), interstitial Hg (4+), interstitial Hg (3+), interstitial Cl (3+), interstitial Cl (2+), Hg on P (5+), Br on Hg (+), Br on P (4+), Br on Cl (2+), Br on Cl (+), Cl on Hg (3+), Cl on Hg (2+), Cl on P (4+), Cl on Br (2+) and Cl on Br (+) are left out, since each doesn't hold that charge here, and takes electrons from the valence band or from distant atoms. The Hg vacancy (4−), the Hg vacancy (3−), interstitial P (2−), P on Hg (5−), P on Hg (4−), P on Cl (3−), Br on Cl (2−), Br on Cl (−), Cl on Hg (2−), Cl on Br (4−), Cl on Br (−) and Cl on Br (3−) are left out, since each doesn't hold that charge here, and gives electrons to the conduction band or to distant atoms. Whether a defect holds a charge was tested only in PBEsol or r²SCAN, so a state that is left out might be held with the Fermi level between r²SCAN's band edge and HSE06's. A hole or an electron in a wide orbital that is made of a band's own states is taken to move with that band's edge from r²SCAN to HSE06. The formation energies above include that change, which is 0.66 eV for Cl on Hg (+), 0.33 eV for the Hg vacancy (−, spin 1/2), 0.25 eV for the Cl vacancy (2−, spin 1/2), 0.50 eV for interstitial Hg (2−), 0.25 eV for interstitial Br (2−, spin 1/2), 0.50 eV for interstitial Cl (3−), 0.25 eV for interstitial Cl (2−, spin 1/2), 0.25 eV for P on Br (3−, spin 1/2), 0.50 eV for P on Cl (4−) and 0.50 eV for Cl on Br (2−)."]}, "run_times": {"this_property": ["Our DFT code, r²SCAN single point, 2 runs (10 atoms): 13 s (45 k-points) and 25 s (175 k-points) on 4 vCPUs (Intel Xeon).", "Our DFT code, r²SCAN single point with band energies (10 atoms, 45 k-points, bands at 104 k-points): 10 s on 16 vCPUs (Intel Xeon).", "Our DFT code, r²SCAN single point with band energies, 3 runs (10 atoms): from 11 s (45 k-points, bands at 11 k-points) to 18 s (45 k-points, bands at 31 k-points) on 4 vCPUs (Intel Xeon), summing to 44 s.", "Our DFT code, HSE06 single point with band energies (10 atoms, 45 k-points, bands at 6 k-points): 82 s on 16 vCPUs (Intel Xeon).", "Our DFT code, r²SCAN DFPT Γ-point phonons, permittivity and Born charges with their ground state (10 atoms, 60 k-points, further k-points of its own for the field's response): 1.7 min on 16 vCPUs (Intel Xeon).", "Our DFT code, r²SCAN DFPT Γ-point phonons with their ground state (10 atoms, 245 k-points): 94 s on 16 vCPUs (Intel Xeon).", "pydefect, finite-size charge corrections, 340 runs: 1 to 4 s each on 4 vCPUs, summing to 13 min.", "Its runs, timed or not, include those on the perfect crystal, and any on an element, but not those behind its hull of competing phases."]}}